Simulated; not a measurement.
{"formula": "TeO2", "space_group": "P2_12_12_1", "property": "point defect", "of": {"defect": "interstitial Te"}, "method": {"name": "r²SCAN supercell at one k-point, searched from several starting structures in PBEsol, corrected for its size, and set against HSE06's band edges", "program": "VASP 6.6.1, with our DFT code for the band edges and the permittivity, and pydefect 0.10.1 for the correction", "known_error": "This sort of defect wasn't checked systematically, but donors' levels deeper than 0.1 eV were 0.4 eV from measured ones on average, and anion vacancies' 0.6 eV; formation energies were 0.5 eV off for Schottky and Frenkel pairs, nearly all in halides, and a like calculation of neutral oxygen vacancies was 0.8 eV off."}, "notes": ["Charges from +4 to −2 were calculated, in a supercell of 48 atoms whose images lie 9.8 Å apart. There, at one mean-value k-point, away from Γ, VASP relaxed 27 defect structures with PBEsol, and then, with r²SCAN, the best at each charge that the defect held. A relaxation stops, often at its first step in the second functional, once it is predicted to gain under 4 meV more in the first or 8 meV in the second, and that gain is counted. One that runs out of steps may have up to 50 meV left. The size correction (after Kumagai and Oba) uses a static permittivity of 11 to 22 by axis.", "The remaining notes are on the crystal's structure and ground state.", "The gap in r²SCAN is typically 20 to 30% too narrow, by our tests.", "With spin–orbit coupling a gap in r²SCAN is usually too narrow, so it needn't be nearer the real one than the gap without."], "caution": "Some of these results are doubtful; see the notes after them.", "structure": {"cell": {"a": 4.433, "b": 4.882, "c": 8.785}, "sites": [["Te", "4a", 0.1184, 0.0321, 0.3975], ["O", "4a", 0.1712, 0.2464, 0.2246], ["O", "4a", 0.2252, 0.3572, 0.5397]], "relaxed_in": "r²SCAN", "starting_structure": "a measured one from the Crystallography Open Database"}, "values": {"host_band_gap_eV": 4.25, "stable_charges": [4, 2, 0, -2], "transition_levels": [{"charges": "+4/+2", "above_valence_band_eV": 1.61, "below_conduction_band_eV": 2.64}, {"charges": "+2/0", "above_valence_band_eV": 2.4, "below_conduction_band_eV": 1.85}, {"charges": "0/-2", "above_valence_band_eV": 3.03, "below_conduction_band_eV": 1.22}], "formation_energy_with_fermi_level_at_valence_band_top_eV": {"+4": -4.83, "+3": -2.81, "+2": -1.62, "+1": 1.1, "0": 3.19, "-1": 6.82, "-2": 9.25}, "formation_energy_with_fermi_level_in_mid_gap_eV": 2.63, "growth_for_these_energies": {"favours_the_defect": "most", "chemical_potentials_from_elements_at_0_K_eV": {"Te": 0.0}, "in_equilibrium_with": ["elemental Te"]}, "opposite_growth": {"chemical_potentials_from_elements_at_0_K_eV": {"Te": -0.97}, "in_equilibrium_with": ["O₂ gas at 1000 K and 1 bar"], "adds_to_formation_energy_eV": 0.97}, "capture_of_a_carrier": {"charge_before": 1, "captures": "electron", "zero_phonon_line_eV": 2.16, "relaxation_energy_eV": 1.01, "mean_phonon_energy_meV": 39, "huang_rhys_factor": 25.5, "classical_barrier_to_nonradiative_capture_eV": 0.33, "emission_peak_if_radiative_eV": 1.15, "emission_width_at_300_K_eV": 0.59}}, "ground_state": {"method": "r²SCAN", "program": "our DFT code", "energy_above_hull_meV_per_atom": 0, "magnetic_order": "none"}, "notes_on_the_results": {"notes": ["Aligned by the mean electrostatic potential, HSE06's valence-band top lies 0.50 eV below r²SCAN's, and its conduction-band bottom 0.28 eV above r²SCAN's, whose gap is 3.46 eV with the supercell's settings. These values leave out spin–orbit coupling, which narrows the ground state's gap by 0.13 eV. Unless it is said below, a deep level stays put while those edges move, so its depth changes by that edge's shift.", "The level (+4/+2) takes more than one electron at once (negative U), and there the charge +3 lies 0.42 eV higher. The level (+2/0) takes more than one electron at once (negative U), and there the charge +1 lies 0.32 eV higher. The level (0/−2) takes more than one electron at once (negative U), and there the charge −1 lies 0.60 eV higher.", "At a charge of +4, it has 3 O at 1.92 Å, and one Te atom has moved 1.1 Å away from it. At a charge of +2, it has 4 O at 2.04 to 2.30 Å. At a charge of 0, it has 2 O at 2.15 to 2.22 Å. At a charge of −2, it has 5 O at 2.65 to 3.11 Å and 4 Te at 2.74 to 3.11 Å, and 2 O atoms have moved 0.8 to 1.0 Å away from it.", "At a charge of +1 the defect can capture an electron from the conduction-band bottom, which frees 2.16 eV. The atoms then move, by 4.4 amu^½ Å in mass-weighted distance, and give 1.01 eV to phonons, so the emission peaks at 1.15 eV. Of that relaxation, 0.29 eV is the correction for the cell's size, mostly for the ions' polarisation beyond it. The motion and its forces are only those within the cell. By the forces that set off that motion, the phonons' mean energy is 39 meV, and so the Huang–Rhys factor is 26. That makes the band 0.47 eV wide at half its height in the cold, and 0.59 eV at 300 K. The two states' parabolas cross 0.33 eV up, which is the classical barrier to capture without light. Any error in HSE06's gap passes into these energies. This capture is at the level (+1/0), 2.09 eV above the valence-band top and 2.16 eV below the conduction-band bottom. That isn't among the levels above, since the state at a charge of +1 misses being stable by 0.32 eV where it comes nearest. In that state, with one unpaired electron and 51% of the atoms' spin on one Te, it has 3 O at 2.09 to 2.41 Å. Stiff modes rule the phonons' mean energy, so the Huang–Rhys factor is a lower bound. The electron is taken from its band's edge, though by this method it first traps itself in this crystal, by 0.62 eV, which would lower the zero-phonon line by as much. In our tests in GaN, this method's emission peaks were 0.15 to 0.9 eV too low.", "At a charge of +4, +2 and 0 at least one starting structure didn't settle, or rearranged the whole cell, and is left out.", "O₂ is taken as no richer than at 1000 K and 1 bar, and all else is at 0 K. With the Fermi level less than 1.21 eV above the valence-band top its energy is below zero, so it would form until it had pushed the Fermi level back.", "The size correction reaches 3.0 eV, so the energy at a charge of +4 and +3 is less sure. Each charge's spin was chosen in PBEsol, at a k-point that splits degenerate levels, so a higher one may be the true one. Only its likeliest places were calculated, so a lower one may have been missed. Only the nearest neighbours are listed, so longer bonds may be left out. HSE06 often makes so wide a gap too narrow, by a few tenths of an eV or, in the widest, by over 2 eV, so levels may lie further from one edge or both than is given, and one just inside the true gap may be missed. The edges' error also passes into the formation energies of charged states, and of those with a shallow or localised carrier."]}, "run_times": {"this_property": ["Our DFT code, r²SCAN single point (12 atoms, 48 k-points): 8 s on 4 vCPUs (AMD EPYC).", "Our DFT code, HSE06 single point with band energies (12 atoms, 32 k-points, bands at 4 k-points): 43 s on 16 vCPUs (AMD EPYC).", "Our DFT code, r²SCAN single point with band energies (12 atoms, 108 k-points, bands at 4 k-points): 9 s on 4 vCPUs (AMD EPYC).", "Our DFT code, r²SCAN DFPT Γ-point phonons, permittivity and Born charges with their ground state (12 atoms, 48 k-points, further k-points of its own for the field's response): 21 s on 16 vCPUs (AMD EPYC).", "pydefect, finite-size charge corrections, 28 runs: 2 to 3 s each on 4 vCPUs (AMD EPYC), summing to 60 s.", "Its runs, timed or not, include those on the perfect crystal, and any on an element, but not those behind its hull of competing phases."]}}